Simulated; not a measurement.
{"formula": "C22H32NiO4P2S4", "space_group": "P-1", "property": "effective masses", "method": {"name": "r²SCAN+rVV10 without spin–orbit coupling or phonons, as the bare bands' conductivity masses, averaged over each edge's carriers at 300 K", "program": "The DFT code and BoltzTraP2 26.3.1"}, "notes": ["A carrier's mass is the harmonic mean over directions.", "The distance to the next band is the least at one k-point, among the states within 0.1 eV of the edge.", "A density-of-states mass gives the effective density of states at 300 K, and can lie under the conductivity mass where a band isn't parabolic.", "Values are capped at 50 mₑ. A heavier mass is only rough, and the interpolation's noise can make it far too light.", "Coordinates of k are in the reciprocal axes of the conventional cell."], "caution": "Some of these results are doubtful; see the notes after them.", "structure": {"cell": {"a": 7.776, "b": 8.308, "c": 11.043, "alpha": 111.63, "beta": 100.78, "gamma": 92.73}, "sites": [["Ni", "1a", 0, 0, 0], ["H", "2i", 0.1034, 0.4675, 0.8375], ["H", "2i", 0.0872, 0.4346, 0.3174], ["H", "2i", 0.1191, 0.0644, 0.3997], ["H", "2i", 0.1515, 0.4396, 0.5231], ["H", "2i", 0.2284, 0.71, 0.0371], ["H", "2i", 0.3146, 0.9654, 0.5561], ["H", "2i", 0.3364, 0.3876, 0.4489], ["H", "2i", 0.3505, 0.5649, 0.749], ["H", "2i", 0.3077, 0.0355, 0.1571], ["H", "2i", 0.3465, 0.6677, 0.1726], ["H", "2i", 0.3794, 0.3449, 0.6643], ["H", "2i", 0.4162, 0.9994, 0.2988], ["H", "2i", 0.3963, 0.5714, 1.0128], ["H", "2i", 0.469, 0.8744, 0.7675], ["H", "2i", 0.4881, 0.1399, 0.975], ["H", "2i", 0.4629, 0.4847, 0.3215], ["C", "2i", 0.0086, 0.1943, 0.7276], ["C", "2i", -0.0145, 0.6286, 0.2498], ["C", "2i", 0.0942, 0.5725, 0.3369], ["C", "2i", 0.1127, 0.9267, 0.3822], ["C", "2i", 0.2118, 0.6949, 0.4486], ["C", "2i", 0.2226, 0.8721, 0.4694], ["C", "2i", 0.2925, 0.4773, 0.5351], ["C", "2i", 0.3582, 0.6887, 0.0823], ["C", "2i", 0.3965, 0.476, 0.6642], ["C", "2i", 0.434, 0.0128, 0.207], ["C", "2i", 0.5114, 0.1525, 0.8839], ["P", "2i", 0.1583, 0.1317, 0.8412], ["O", "2i", 0.3186, 0.6526, 0.5404], ["O", "2i", 0.3419, 0.1818, 0.8127], ["S", "2i", 0.1062, 0.8813, 0.8179], ["S", "2i", 0.1421, 0.2564, 0.0323]], "relaxed_in": "r²SCAN+rVV10", "starting_structure": "a measured one from the Crystallography Open Database"}, "values": {"electron_mass_mₑ": "over 50", "electron_masses_by_direction_mₑ": {"at 5° from [110]": 22, "at 11° from [1−10]": "over 50", "at 6° from the normal to the ab plane": "over 50"}, "electron_density_of_states_mass_mₑ": 14, "effective_density_of_conduction_states_at_300_K_per_cm3": 1.3e+21, "conduction_bottom_at": "zone-boundary point k = (0.5, 0, −0.5)", "distance_to_the_next_conduction_band_eV": 1.09, "hole_mass_mₑ": "over 50", "hole_masses_by_direction_mₑ": {"at 4° from b": "over 50", "at 2° from a": "over 50", "at 3° from the normal to the ab plane": "over 50"}, "hole_density_of_states_mass_mₑ": 24, "effective_density_of_valence_states_at_300_K_per_cm3": 2.9e+21, "valence_top_at": "zone-boundary point k = (0.5, −0.5, 0)", "distance_to_the_next_valence_band_eV": 0.03}, "ground_state": {"method": "r²SCAN+rVV10", "program": "dft", "energy_above_hull_meV_per_atom": 132, "magnetic_order": "none"}, "notes_on_the_results": {"notes": ["Electrons, whose edge lies at the zone-boundary point k = (0.5, 0, −0.5): 22.5 mₑ at 5° from [110], 200 at 11° from [1−10] and 700 at 6° from the normal to the ab plane, with a harmonic mean of 59. Their density-of-states mass, with all bands and valleys, is 14.2 mₑ. At the edge's own wavevector, the next band lies 1.19 eV higher. Among the states within 0.1 eV of the edge, that vertical distance falls to about 1.09 eV.", "Holes, whose edge lies at the zone-boundary point k = (0.5, −0.5, 0): 240 mₑ at 4° from b, 510 at 2° from a and 2100 at 3° from the normal to the ab plane, with a harmonic mean of 450. Their density-of-states mass, with all bands and valleys, is 23.7 mₑ. At the edge's own wavevector, the next band lies 0.05 eV lower. Among the states within 0.1 eV of the edge, that vertical distance falls to about 0.03 eV.", "HSE06 puts the valence top at zone-boundary point k = (0.5, 0, −0.5), so the holes' masses may differ from these.", "The gap of these bands, 1.74 eV, is well under HSE06's with spin–orbit coupling, 3.52, so their edges may be other states than the real ones, or have other shapes.", "The remaining notes are on the crystal's structure and ground state.", "Its volume ends 7% smaller than in the measured structure from which it began. The calculation leaves out thermal and zero-point expansion.", "In our tests on crystals of molecules, so narrow a gap in r²SCAN+rVV10 was typically 40 to 50% narrower than HSE06's."], "on_the_method": {"known_error": "We have no test on crystals of molecules or on bands as narrow as its electrons' and holes', whose masses depend strongly on the functional, and whose real carriers often hop as small polarons."}}, "run_times": {"this_property": ["r²SCAN+rVV10 single point with band energies, 5 runs (65 atoms, 18 k-points): from 10 s (bands at 50 k-points) to 77 s (bands at 320 k-points) on 16 vCPUs, summing to 2.9 min.", "BoltzTraP2, band interpolation and Boltzmann transport (65 atoms, 4 bands, 50 irreducible k-points): 3 s on 4 vCPUs (Intel Xeon).", "Together these used 47 vCPU-minutes."]}}